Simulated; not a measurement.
{"material": "rock-salt MgO with 2 Sc for Mg and 2 Li for Mg in 16 formula units, in the lowest arrangement found, stress-free", "wanted": "its permittivity, soft modes and gap, as a capacitor's dielectric", "series": ["rock-salt MgO with 2 Sc for Mg in 16 formula units, made neutral, in the lowest arrangement found, stress-free: what makes it neutral changes", "rock-salt MgO with 2 M for Mg and 2 Li for Mg in 16 formula units, in the lowest arrangement found, stress-free: M changes", "rock-salt MgO with n times 1 Sc for Mg and 1 Li for Mg, in the lowest arrangement found, stress-free: the share changes"], "method": "Plane-wave PAW DFT in VASP 6.6.1 (a patched build, r10), at 0 K and without spin, in a neutral periodic cell, Mg₁₂Sc₂Li₂O₁₆. It has a cutoff of 600 eV, mostly the GW potentials, a correction for Pulay stress, and 16 k-points, moved a quarter of a step off Γ. The learned potential PET-MAD relaxed all 31 distinct arrangements of the added and missing atoms. It then searched for distortions from 205 shaken starts, and PBEsol relaxed its lowest 6 minima and went on from the lowest. The arrangements had two searches, of which the second and longer favoured symmetric ones, and replaced the first only if PBEsol put it 3 meV per formula unit lower. As the cell repeats, its added Sc and Li atoms form endless rows of sites under 4 Å apart. Each functional relaxed the atoms and the lattice itself, and went on downhill wherever a vibration at Γ was unstable, alone or with a strain, whose stiffness was taken from the learned potential. So only distortions with this cell's period were tried. Force constants are by central differences: along all 93 directions in PBEsol, and along the soft and polar ones (10 in r²SCAN+rVV10 and 11 in the LDA) in the others, with PBEsol's between the rest. Optical permittivities and Born charges are by perturbation theory, which VASP doesn't have for meta-GGAs. So each permittivity that is labelled r²SCAN+rVV10 has that functional's structure and forces, but PBEsol's optical part and Born charges on that structure. For fields of 1 MV/cm, the atoms are relaxed at fixed strain under the field's forces on their zero-field Born charges, with the symmetry that the field leaves. Gaps are on a finer mesh through Γ. A hybrid's is for the r²SCAN+rVV10 structure, as PBEsol's gap there plus the hybrid's change from it on a coarse mesh. The dielectric-dependent hybrid is PBE0 with its share of exact exchange set to 1 over PBEsol's mean optical permittivity there.", "definitions": "Permittivities are relative and at fixed strain, for one domain with classical ions at 0 K, and have no part from moving walls, hopping defects or carriers. a, b and c are the conventional axes of the ideal rock-salt structure, as this cell deforms them. Where it shears them, values along a, b and c are along the three perpendicular directions that lie nearest to them. A mean is a third of the trace. A numerical range is for every force constant being 0.1 eV/Å² stiffer or softer, and a permittivity is given as over a value where a direction that carries a dipole is too flat to resolve. The permittivity between two fields is the change in electric displacement over the change in field, each applied to the relaxed cell. An axis's soft mode is the lowest transverse vibration that gives at least a tenth of the ions' permittivity along it, or else the one that gives most. Where several give about a tenth, a slight change in the forces can change which that is. A negative frequency is an imaginary one. A polar distortion is one that allows a polarisation which the ions on their ideal sites wouldn't, and may be only a dopant's off-centring. Shifts are from the nearest ideal sites, less the anions' mean shift. Their polarisation has no part from the electrons, and includes that of the atoms that move around a dopant or vacancy, which isn't ferroelectricity. Space groups hold within 0.012 Å, and coordinations are Hoppe's effective ones. A cell's framework is the bonds of the cations on Mg's sites, up to 1.3 times each one's mean length. The cell counts as its phase while it keeps most of the ideal framework's bonds, gains few others, and keeps roughly its shape, so it may be tilted, distorted, or rebuilt around a dopant.", "known_errors": ["Against measurements, where the first method is judged by marks that were set beforehand. In these checks alone, a cell with any polar distortion counts as having a 1/ε of 0, since none of the measured crystals is ferroelectric.", "1/ε of rock-salt oxides at room temperature, in r²SCAN+rVV10, PBEsol and the LDA: 4 values are off by a mean 20%, 32% and 29%, or with signs −18%, −32% and −27% (mark 20%). That passes.", "1/ε between undoped oxides or their axes, in r²SCAN+rVV10, PBEsol and the LDA: 20 changes are off by 23%, 24% and 26% of their mean size (mark 50%); the sign is right in 20, 20 and 20 of 20 (mark 80%). That passes. Scored again afterwards, with each polar cell's own permittivity: 20 changes are off by 24%, 26% and 26% of their mean size; the sign is right in 20, 19 and 20 of 20.", "1/ε with doping or alloying, in rutile, perovskites and MgO, where Al in rutile has only a sign, in r²SCAN+rVV10, PBEsol and the LDA: 7 changes are off by 132%, 122% and 136% of their mean size (mark 50%); the sign is right in 8, 5 and 7 of 10 (mark 80%). That misses. Scored again afterwards, with each polar cell's own permittivity: 7 changes are off by 62%, 72% and 63% of their mean size; the sign is right in 8, 6 and 7 of 10.", "The permittivity in a field has no check against measurements for such oxides.", "Undoped oxides' soft modes at room temperature, in r²SCAN+rVV10, PBEsol and the LDA: 11 values are off by a mean 17%, 27% and 15%, or with signs −14%, −27% and −9% (mark 15%). That misses.", "Undoped oxides' lattice constants at room temperature, in r²SCAN+rVV10, PBEsol and the LDA: 12 values are off by a mean 0.2%, 0.3% and 1.2%, or with signs −0.2%, −0.3% and −1.2% (mark 0.5%). That passes.", "Undoped oxides' optical permittivity, which for the first method is PBEsol's on its structure, in r²SCAN+rVV10, PBEsol and the LDA: 7 values are off by a mean 15%, 16% and 15%, or with signs 15%, 16% and 15% (mark 10%). That misses.", "Undoped oxides' gaps, mostly optical ones, in HSE06, the dielectric-dependent hybrid, r²SCAN+rVV10, PBEsol and the LDA: 18 values are off by a mean 8%, 6%, 29%, 42% and 40%, or with signs −2.6%, 3.0%, −29%, −42% and −40% (mark 10%); 11 changes are off by 38%, 20%, 38%, 48% and 43% of their mean size (mark 50%); the sign is right in 10, 11, 10, 9 and 10 of 11 (mark 80%). That passes.", "Measured films of about Mg₁₃Be₃O₁₆ have a permittivity of 18 (Lee and others), nearly twice MgO's, which this method misses: r²SCAN+rVV10 gives about 9.6, against MgO's 9.5.", "A finer k-mesh moved a soft mode's force constant by up to 0.1 eV/Å² in rutile, anatase and SrTiO₃, which is about 3% of a permittivity of 100, and 30% of one of 1,000. Equivalent axes can differ by as much. Four cases were repeated whole on finer meshes, which moved their gaps by under 1%.", "In the first 63 repeats in Quantum ESPRESSO, with other potentials, PBEsol's 1/ε differed by a median 3%. Soft crystals differed more: KTaO₃'s permittivity was about 330 here and 2,500 there, and BaO's 109 and 75.", "A doped cell is one arrangement, and not an average over them. So the arrangement, and the cell's shape, can decide the sign of a change, and of a trend with the share.", "The learned potential slightly favours polar forms. Of the first 135 cells that were searched again from another seed, two ended lower, by 1 and 4 meV per formula unit. "], "static_permittivity_along_a_b_c": {"r²SCAN+rVV10": [12.0, 12.0, 11.3], "PBEsol": [12.9, 12.9, 12.1], "LDA": [12.0, 12.0, 11.3]}, "mean_static_permittivity": {"r²SCAN+rVV10": 11.7, "PBEsol": 12.6, "LDA": 11.8}, "optical_permittivity_along_a_b_c": {"PBEsol on the r²SCAN+rVV10 structure": [3.44, 3.44, 3.47], "PBEsol": [3.45, 3.45, 3.48], "LDA": [3.4, 3.4, 3.43]}, "along b (the most polarisable axis in PBEsol)": {"static_permittivity's_numerical_range": {"r²SCAN+rVV10": [11.9, 12.1], "PBEsol": [12.7, 13.0], "LDA": [11.9, 12.2]}, "permittivity_between_fields_of_±1_MV_per_cm": {"r²SCAN+rVV10": 12.0, "PBEsol": 12.9, "LDA": 12.1}, "polarisation_gained_in_each_field_uC_per_cm2": {"r²SCAN+rVV10": [0.97, 0.97], "PBEsol": [1.06, 1.06], "LDA": [0.98, 0.98]}, "energy_stored_in_each_field_J_per_cm3": {"r²SCAN+rVV10": [0.49, 0.49], "PBEsol": [0.53, 0.53], "LDA": [0.49, 0.49]}}, "soft_mode_along_a_b_c_per_cm": {"r²SCAN+rVV10": [383, 383, 361], "PBEsol": [364, 364, 347], "LDA": [382, 382, 360]}, "its_share_of_the_ions'_permittivity": {"r²SCAN+rVV10": [0.2, 0.2, 0.11], "PBEsol": [0.22, 0.22, 0.14], "LDA": [0.19, 0.19, 0.1]}, "the_cell's_lowest_and_highest_optical_vibration_per_cm": {"PBEsol": [202, 639]}, "gap_eV": {"r²SCAN+rVV10": 5.09, "PBEsol": 4.54, "LDA": 4.53, "HSE06": 6.44, "dielectric-dependent hybrid": 7.64}, "dielectric-dependent_hybrid's_share_of_exact_exchange": 0.29, "space_group": {"r²SCAN+rVV10": "C2/m", "PBEsol": "C2/m", "LDA": "C2/m"}, "a_b_c_A": {"r²SCAN+rVV10": [4.225, 4.225, 4.191], "PBEsol": [4.242, 4.242, 4.207], "LDA": [4.193, 4.193, 4.161]}, "angles_deg": {"r²SCAN+rVV10": [90.1, 90.1, 89.9], "PBEsol": [90.1, 90.1, 90.0], "LDA": [90.1, 90.1, 90.0]}, "volume_per_formula_unit_A3": {"r²SCAN+rVV10": 18.7, "PBEsol": 18.93, "LDA": 18.29}, "mean_polar_shift_of_Mg_along_a_b_c_A": {"r²SCAN+rVV10": [0.0, 0.0, 0.0], "PBEsol": [0.0, 0.0, 0.0], "LDA": [0.0, 0.0, 0.0]}, "what_explains_them_in_r²SCAN+rVV10": {"by_element": {"Mg": {"mean_bond_A": 2.097, "shortest_bond_A": 2.051, "coordination": 6.0, "largest_shift_A": 0.06, "mean_PBEsol_born_charge_along_a_b_c_e": [2.0, 2.0, 2.01]}, "Sc": {"mean_bond_A": 2.098, "shortest_bond_A": 2.031, "coordination": 5.9, "largest_shift_A": 0.11, "mean_PBEsol_born_charge_along_a_b_c_e": [3.48, 3.48, 3.65]}, "Li": {"mean_bond_A": 2.151, "shortest_bond_A": 2.118, "coordination": 5.9, "largest_shift_A": 0.06, "mean_PBEsol_born_charge_along_a_b_c_e": [1.06, 1.06, 1.03]}, "O": {"largest_shift_A": 0.09, "mean_PBEsol_born_charge_along_a_b_c_e": [-2.07, -2.07, -2.09]}}, "framework's_bonds": {"ideal": 96, "lost": 0, "new": 0}, "valence_edge": {"over_the_mean_potential_at_the_oxygen_cores_eV": 121.44, "elements'_shares": {"O": 0.97}}, "conduction_edge": {"over_the_mean_potential_at_the_oxygen_cores_eV": 126.53, "elements'_shares": {"Sc": 0.85, "O": 0.13}}}, "changes": {"from": "rock-salt MgO, stress-free", "1000 over the mean static permittivity": {"r²SCAN+rVV10": -20.6, "PBEsol": -19.8, "LDA": -21.5, "methods_agree_on_the_sign": "yes"}, "the permittivity between fields of ±1 MV/cm along the most polarisable axis": {"r²SCAN+rVV10": 2.53, "PBEsol": 2.8, "LDA": 2.7, "methods_agree_on_the_sign": "yes"}, "the gap, in eV": {"r²SCAN+rVV10": -0.66, "PBEsol": -0.11, "LDA": -0.51, "HSE06": -0.22, "dielectric-dependent hybrid": -0.47, "methods_agree_on_the_sign": "yes"}}, "r²SCAN+rVV10_structure": {"cell_A": [[4.224, 4.224, 4.185], [4.23, 4.23, -4.197], [-4.22, 4.226, -4.191]], "fractional_positions": {"Mg": "0.2551 0.9949 0.7603; 0.9949 0.2551 0.2397; 0.9983 0.0050 0.9942; 0.2517 0.2450 0.0058; 0.9975 0.7498 0.7558; 0.5083 0.2444 0.7558; 0.2525 0.5002 0.2442; 0.5060 0.9976 0.5000; 0.7417 0.0056 0.2442; 0.7440 0.2524 0.5000; 0.5041 0.4992 0.0058; 0.7459 0.7508 0.9942", "Sc": "0.9849 0.5022 0.5000; 0.2651 0.7478 0.5000", "Li": "0.7551 0.4949 0.7602; 0.4949 0.7551 0.2398", "O": "0.0016 0.9996 0.5000; 0.0039 0.2456 0.7498; 0.0059 0.4996 0.0061; 0.4998 0.0057 0.9939; 0.2461 0.0044 0.2502; 0.4928 0.4926 0.5000; 0.0005 0.7495 0.2510; 0.2495 0.5005 0.7490; 0.2484 0.2504 0.5000; 0.5001 0.2499 0.2502; 0.7499 0.0001 0.7498; 0.4959 0.7546 0.7498; 0.2441 0.7504 0.9939; 0.7541 0.4954 0.2502; 0.7502 0.2443 0.0061; 0.7572 0.7574 0.5000"}}, "run_times": ["a search with the learned potential PET-MAD (32 atoms): 76 s on 16 vCPUs (Intel Xeon).", "a search with the learned potential PET-MAD (32 atoms): 86 s on 32 vCPUs (Intel Xeon).", "PBEsol relaxation in VASP, 7 runs (32 atoms): 74 to 167 s each on 32 vCPUs (AMD EPYC, Intel Xeon).", "PBEsol forces on displaced atoms in VASP, 4 runs (32 atoms): 419 to 590 s each on 32 vCPUs (AMD EPYC, Intel Xeon).", "r²SCAN+rVV10 relaxation in VASP (32 atoms): 503 s on 32 vCPUs (AMD EPYC).", "PBEsol permittivity and Born charges by perturbation theory in VASP, 2 runs (32 atoms): 457 to 522 s each on 32 vCPUs (Intel Xeon).", "r²SCAN+rVV10 forces on displaced atoms in VASP, 7 runs (32 atoms): 224 to 486 s each on 32 vCPUs (AMD EPYC, Intel Xeon).", "r²SCAN+rVV10 relaxation under constant forces in VASP (32 atoms): 473 s on 32 vCPUs (Intel Xeon).", "r²SCAN+rVV10 levels on a fine mesh in VASP (32 atoms): 234 s on 32 vCPUs (AMD EPYC).", "PBEsol relaxation under constant forces in VASP (32 atoms): 131 s on 32 vCPUs (Intel Xeon).", "PBEsol levels on a fine mesh in VASP, 2 runs (32 atoms): 103 to 113 s each on 32 vCPUs (AMD EPYC, Intel Xeon).", "LDA relaxation in VASP (32 atoms): 178 s on 32 vCPUs (AMD EPYC).", "LDA forces on displaced atoms in VASP, 4 runs (32 atoms): 121 to 221 s each on 32 vCPUs (AMD EPYC, Intel Xeon).", "LDA permittivity and Born charges by perturbation theory in VASP (32 atoms): 517 s on 32 vCPUs (Intel Xeon).", "LDA relaxation under constant forces in VASP (32 atoms): 94 s on 32 vCPUs (Intel Xeon).", "LDA levels on a fine mesh in VASP (32 atoms): 119 s on 32 vCPUs (Intel Xeon).", "HSE06 single point in VASP (32 atoms): 1,014 s on 32 vCPUs (AMD EPYC).", "dielectric-dependent hybrid single point in VASP (32 atoms): 735 s on 32 vCPUs (Intel Xeon)."]}